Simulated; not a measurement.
{"formula": "Ag2BAsS4", "space_group": "Pmn2_1", "property": "spin–orbit splittings at the band edges", "method": {"name": "r²SCAN with spin–orbit coupling", "program": "dft", "known_error": "In our tests on 11 semiconductors with no atom heavier than tellurium, r²SCAN's split-off energies were typically 5% under the measured ones (in Carrier and Wei, arXiv:cond-mat/0403409), while its gaps are usually too narrow, and its spin splittings have had only one test against measurement (Sakano et al., arXiv:1205.3005)."}, "notes": ["The bands, and so the gap, were made self-consistent with spin–orbit coupling, with no atom moved.", "Coordinates of k are in the reciprocal axes of the conventional cell.", "The remaining notes are on the crystal's structure and ground state.", "r²SCAN puts Cu's and Ag's filled d levels too high, so such a compound's gap is typically 0.6 to 1.1 eV too narrow, and can close."], "structure": {"cell": {"a": 8.198, "b": 6.496, "c": 5.89}, "sites": [["Ag", "4b", 0.2508, 0.1722, 0], ["B", "2a", 0, 0.6462, 0.0106], ["As", "2a", 0, 0.3116, 0.5242], ["S", "2a", 0, 0.3684, 0.1333], ["S", "2a", 0, 0.6351, 0.6691], ["S", "4b", 0.194, 0.7908, 0.0847]], "relaxed_in": "r²SCAN", "starting_structure": "a calculated one from the Alexandria database"}, "values": {"r²SCAN_gap_without_the_coupling_eV": 1.33, "r²SCAN_gap_with_the_coupling_eV": 1.32, "valence_top_at": "near k = (0.04, 0.03, 0.44)", "conduction_bottom_at": "near k = (0, 0.44, 0.4)", "valence_spin_splitting_meV": 6, "conduction_spin_splitting_meV": 5}, "ground_state": {"method": "r²SCAN", "program": "dft", "energy_above_hull_meV_per_atom": 91, "magnetic_order": "none"}, "notes_on_the_results": {"notes": ["Without the coupling, neither edge is a threefold level that lies clear of the other bands, so no split-off energy is given.", "Spins at the valence edge: the band's two branches lie 6.0 meV apart. The edge lies 0.080 Å⁻¹ from the zone-boundary point k = (0, 0, 0.5), where time reversal makes them meet, and 48 meV higher than the band there. That is more than the splitting, so the edge has been moved by something else, and no linear coefficient describes it.", "Spins at the conduction edge: the band's two branches lie 4.9 meV apart. The edge lies 0.117 Å⁻¹ from the zone-boundary point k = (0, 0.5, 0.5), where time reversal makes them meet, and 126 meV lower than the band there. That is more than the splitting, so the edge has been moved by something else, and no linear coefficient describes it."]}, "run_times": {"this_property": ["r²SCAN+SOC single point with band energies (16 atoms, 36 k-points, with a search for the band edges over many further k-points): 66 s on 16 vCPUs (AMD EPYC)."]}}